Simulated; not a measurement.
{"formula": "Ca3Zn2Sn4", "space_group": "C2/m", "property": "orbital make-up of the electronic states", "method": {"name": "r²SCAN, with Löwdin's projections of the states", "program": "our DFT code", "known_error": "In our tests on 61 crystals, our DFT code and VASP agreed within 0.05 eV on a centre and 1 point on a share nine times in ten, but another choice of orbitals often changes a share by 10 to 60% of itself, and typically moves a centre by 0.1 eV, or by 0.3 for an early metal's d and 0.7 for a metal's p."}, "notes": ["Our DFT code projects the states on free atoms' orbitals, made orthogonal by Löwdin's method, and our own script averages over energy, so counts and shares are approximate.", "A shell's centre is the mean energy of the middle 80% of its filled states, over all its element's atoms, and its marks are the means around their 10% and 90% points. Its count includes its share of the bonds, so a formally empty shell has one too.", "In our tests against measurement (in arXiv:1505.05245 and arXiv:2007.11150), r²SCAN put the d states of Zn and Cd 1.6 to 3.2 eV too high.", "Energies are from the Fermi level, and states are counted down to −17 eV. A shell may have gaps between its marks, so its centre is a mean and needn't be a level. Weight in a distant band can pull a mark far out, and the centre too.", "Densities of states are of both spins, and are converged to about 5%, except beside narrow peaks and in dips. Those at the Fermi level are averaged over about 0.1 eV, so beside a steep edge they take in its tail.", "The rest of the states lies in shells that aren't named, such as most elements' outer s, or in no orbital, as between the atoms. Most metals' empty p shells aren't projected on, so their neighbours' counts and shares take in part of that weight.", "The empty d shell of Ca is projected on for the shares, and not for the counts.", "The d shell of Ca is wide enough to take in part of the neighbours' states, so its weight at the Fermi level can be too high.", "These states are calculated without spin–orbit coupling, which would split Sn 5p."], "structure": {"cell": {"a": 12.044, "b": 4.501, "c": 8.779, "beta": 103.82}, "sites": [["Ca", "2a", 0, 0, 0], ["Ca", "4i", 0.3809, 0, 0.3026], ["Zn", "4i", 0.2925, 0, 0.6142], ["Sn", "4i", 0.0789, 0, 0.3886], ["Sn", "4i", 0.2979, 0, 0.9261]], "relaxed_in": "r²SCAN", "starting_structure": "a calculated one from the Alexandria database"}, "values": {"filled_shells": {"Zn 3d": {"electrons_per_atom": 10.0, "centre_eV": -7.91, "lower_mark_eV": -8.2, "upper_mark_eV": -7.7}, "Sn 5s": {"electrons_per_atom": 1.6, "centre_eV": -7.58, "lower_mark_eV": -9.5, "upper_mark_eV": -3.4}, "Sn 5p": {"electrons_per_atom": 3.6, "centre_eV": -2.55, "lower_mark_eV": -6.0, "upper_mark_eV": -0.9}}, "states_at_the_fermi_level_per_eV_per_atom": 0.18, "mean_states_per_eV_per_atom_in_ranges_from_the_fermi_level": {"−1.5 to 0 eV": 0.36, "−0.3 to 0 eV": 0.17, "0 to 0.3 eV": 0.2, "0 to 1.5 eV": 0.42}, "shares_at_the_fermi_level_percent": {"Sn 5p": 50, "Ca 3d": 29, "Sn 5s": 6, "Zn 3d": 1, "the rest": 14}, "states_at_the_fermi_level_per_eV_per_atom_of_its_element": {"Ca 3d": 0.15, "Zn 3d": 0.005, "Sn 5s": 0.024, "Sn 5p": 0.2}}, "ground_state": {"method": "r²SCAN", "program": "our DFT code", "energy_above_hull_meV_per_atom": 36, "magnetic_order": "none"}, "notes_on_the_results": {"notes": ["Within 1.5 eV of the Fermi level the density of states, per eV and atom and averaged over about 0.1 eV, is highest (0.64) at −1.30 eV. Within 1.5 eV of the Fermi level it is lowest (0.17) at −0.25 eV."]}, "run_times": {"this_property": ["Our DFT code, r²SCAN single point with density of states, 2 runs (9 atoms, 324 k-points, 2,048-point k-mesh for the density of states): 48 to 55 s each on 16 vCPUs (AMD EPYC).", "Of these, the runs added for the analysis of the shells (methods run: r²SCAN) used 13 vCPU-minutes.", "Of these, the runs added for the analysis of the Fermi level (methods run: r²SCAN) used 15 vCPU-minutes.", "A calculation may also rest on runs that weren't added for it."]}}